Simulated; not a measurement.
{"formula": "Hf2CAs", "space_group": "P6_3/mmc", "property": "orbital make-up of the electronic states", "method": {"name": "r²SCAN, with Löwdin's projections of the states", "program": "our DFT code", "known_error": "In our tests on 61 crystals, our DFT code and VASP agreed within 0.05 eV on a centre and 1 point on a share nine times in ten, but another choice of orbitals often changes a share by 10 to 60% of itself, and typically moves a centre by 0.1 eV, or by 0.3 for an early metal's d and 0.7 for a metal's p."}, "notes": ["Our DFT code projects the states on free atoms' orbitals, made orthogonal by Löwdin's method, and our own script averages over energy, so counts and shares are approximate.", "A shell's centre is the mean energy of the middle 80% of its filled states, over all its element's atoms, and its marks are the means around their 10% and 90% points. Its count includes its share of the bonds, so a formally empty shell has one too.", "Energies are from the Fermi level, and states are counted down to −17 eV. A shell may have gaps between its marks, so its centre is a mean and needn't be a level. Weight in a distant band can pull a mark far out, and the centre too.", "Densities of states are of both spins, and are converged to about 5%, except beside narrow peaks and in dips. Those at the Fermi level are averaged over about 0.1 eV, so beside a steep edge they take in its tail.", "The rest of the states lies in shells that aren't named, such as most elements' outer s, or in no orbital, as between the atoms. Most metals' empty p shells aren't projected on, so their neighbours' counts and shares take in part of that weight.", "These states are calculated without spin–orbit coupling, which would split Hf 5d."], "structure": {"cell": {"a": 3.449, "c": 12.3}, "sites": [["Hf", "4f", "1/3", "2/3", 0.6002], ["C", "2a", 0, 0, 0], ["As", "2c", "1/3", "2/3", 0.25]], "relaxed_in": "r²SCAN", "starting_structure": "a calculated one, made by putting other elements into a structure from the Materials Project or the Crystallography Open Database and relaxing it with the learned potential PET-OMat"}, "values": {"filled_shells": {"Hf 5d": {"electrons_per_atom": 2.9, "centre_eV": null, "lower_mark_eV": null, "upper_mark_eV": -0.6}, "C 2p": {"electrons_per_atom": 3.4, "centre_eV": -3.44, "lower_mark_eV": -5.3, "upper_mark_eV": -2.3}, "As 4s": {"electrons_per_atom": 1.5, "centre_eV": -11.27, "lower_mark_eV": -12.5, "upper_mark_eV": -8.5}, "As 4p": {"electrons_per_atom": 3.8, "centre_eV": -3.21, "lower_mark_eV": -5.5, "upper_mark_eV": -0.9}}, "states_at_the_fermi_level_per_eV_per_atom": 0.46, "mean_states_per_eV_per_atom_in_ranges_from_the_fermi_level": {"−1.5 to 0 eV": 0.33, "−0.3 to 0 eV": 0.41, "0 to 0.3 eV": 0.42, "0 to 1.5 eV": 0.24}, "shares_at_the_fermi_level_percent": {"Hf 5d": 76, "As 4p": 13, "C 2p": 6, "As 4s": 1, "the rest": 4}, "states_at_the_fermi_level_per_eV_per_atom_of_its_element": {"Hf 5d": 0.7, "C 2p": 0.11, "As 4s": 0.012, "As 4p": 0.24}}, "ground_state": {"method": "r²SCAN", "program": "our DFT code", "energy_above_hull_meV_per_atom": 20, "magnetic_order": "none"}, "notes_on_the_results": {"notes": ["Part of Hf 5d lies far down, among the s bands, which pull its lower mark down to −9.7 eV, and can pull its centre too, which comes out at −3.51 eV, so neither is given as a value.", "Within 1.5 eV of the Fermi level the density of states, per eV and atom and averaged over about 0.1 eV, is highest (0.47) at +0.05 eV. It stays above half of that from −1.08 to +0.42 eV. Within 1.5 eV of the Fermi level it is lowest (0.11) at +0.95 eV."]}, "run_times": {"this_property": ["Our DFT code, r²SCAN single point with density of states (8 atoms, 432 k-points, 2,904-point k-mesh for the density of states): 49 s on 4 vCPUs (AMD EPYC)."]}}